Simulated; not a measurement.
{"formula": "Ca2Pd4Ga3", "space_group": "Cmce", "property": "optical response and colour of a metal", "method": {"name": "r²SCAN", "program": "dft", "known_error": "In our tests on 21 metals, its reflectance near 633 nm missed the measured one by 4 percentage points in the median, but by 19 to 28 in copper, TiN and AuAl₂, and in an earlier test by 38 in VN."}, "notes": ["The spectrum is that of independent particles, without local fields or spin–orbit coupling. The free electrons' damping isn't calculated, but taken as 0.1 eV. The transitions between bands are smeared by 0.1 eV, and their lifetimes, which would smooth peaks and dips, are left out.", "A reflectance is a flat surface's at normal incidence, and the colour is that of its mirror reflection in daylight. They and ε are means over polarisations. The film is free-standing and has that mean ε, and the sunlight is AM1.5G. The sphere is far smaller than the wavelength, and a value for a range is a mean over photon energy.", "The lowest plasmon is taken as the first energy at which ε₁ rises through zero with an ε₂ under 2, or under 5 if that zero is sharp. The strongest peak of energy loss can lie far higher. Over 8 eV ε₁ often grazes zero, so the plasmon can be many eV wide, and another zero could have counted. Its energy hasn't been tested against measurement."], "structure": {"cell": {"a": 5.633, "b": 15.153, "c": 7.559}, "sites": [["Ca", "8f", 0, 0.1073, 0.4141], ["Pd", "8e", 0.25, 0.4363, 0.25], ["Pd", "8f", 0, 0.1816, 0.0178], ["Ga", "4a", 0, 0, 0], ["Ga", "8e", 0.25, 0.2688, 0.25]], "relaxed_in": "r²SCAN", "starting_structure": "a calculated one from the Open Quantum Materials Database"}, "values": {"unscreened_plasma_energy_of_free_electrons_eV": 3.64, "least_unscreened_plasma_energy_over_polarisations_eV": 3.27, "polarisation_of_plasmon_and_onset": "along c", "lowest_plasmon_eV": 12.23, "interband_onset_eV": null, "reflectance_percent": {"450 nm": 49, "550 nm": 59, "633 nm": 63, "650 nm": 64}, "permittivity_at_633_nm": {"ε1": -8.8, "ε2": 14}, "interband_ε2": {"0.5 eV": 106, "0.75 eV": 67, "1 eV": 38, "1.25 eV": 28, "1.5 eV": 22, "2 eV": 13, "3 eV": 8.8, "5 eV": 5.6}, "plasmonic_quality_−ε1/ε2_at_633_nm": 0.65, "colour_CIELAB": {"L*": 81, "a*": 0, "b*": 9, "C*": 9}, "sunlight_absorbed_by_an_opaque_piece_percent": 34, "daylight_through_a_10_nm_film_percent": 35, "width_of_hyperbolic_range_eV": 0.0, "absorption_of_a_small_sphere_in_water_um2_per_um3": {"400 to 700 nm": 25, "700 to 1350 nm": 4.7}, "mean_interband_ε2_from_800_to_2500_nm": 47}, "ground_state": {"method": "r²SCAN", "program": "dft", "energy_above_hull_meV_per_atom": 5, "magnetic_order": "none"}, "notes_on_the_results": {"notes": ["The free electrons' plasma energy is 3.64 eV (3.8 along a, 3.3 along b and 3.9 along c). The plasmon is given for light polarised along c, where the crystal conducts best. That polarisation's ε₁ first rises through zero at 7.31 eV, but with an ε₂ of 3.2 that is too damped to count as a plasmon. With such a loss a zero counts only if its width is under a fifth of its energy, and this one's width is more than that energy. The lowest zero that is sharp, or has little loss, is the plasmon at 12.23 eV.", "For light polarised along c, the ε₂ of the transitions between bands is already over 1 at 0.3 eV, the lowest energy that is looked at, so no onset is given. A clear window, in which it stays under 1 just above the plasmon, is looked for only where the plasmon lies under 5 eV.", "At 633 nm, depending on the polarisation, it reflects 60% along a, 62% along b and 68% along c, a contrast of 8 points.", "The absorption of a small sphere of it in water has no strong, clear peak between 0.5 and 5 eV, but rises to 74 μm² per μm³ by 5 eV. The sphere's plasmon needs ε₁ near −3.5 and a small ε₂.", "From 4.24 eV to 5.22 eV, ε₁ is negative for one polarisation and positive for another, and that is the widest of several such stretches. But to count as hyperbolic it has to be larger in size than ε₂ in both, and no such range is 0.05 eV wide. Within that stretch it comes nearest at 4.48 eV, where ε is −0.78 + 5.0i along a, 0.82 + 5.6i along b and −0.90 + 6.0i along c."]}, "run_times": {"this_property": ["r²SCAN single point with independent-particle optics (18 atoms, 192 k-points, 96-point k-mesh for the optics, 288 bands, k·p interpolation between the k-points): 1.8 min on 16 vCPUs (Intel Xeon)."]}}